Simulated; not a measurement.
{"formula": "Na2Pa2HfSe6", "space_group": "C2/m", "property": "orbital make-up of the electronic states", "method": {"name": "r²SCAN+rVV10, with Löwdin's projections of the states", "program": "our DFT code", "known_error": "In our tests on 61 crystals, our DFT code and VASP agreed within 0.05 eV on a centre and 1 point on a share nine times in ten, but another choice of orbitals often changes a share by 10 to 60% of itself, and typically moves a centre by 0.1 eV, or by 0.3 for an early metal's d and 0.7 for a metal's p."}, "notes": ["Our DFT code projects the states on free atoms' orbitals, made orthogonal by Löwdin's method, and our own script averages over energy, so counts and shares are approximate.", "A shell's centre is the mean energy of the middle 80% of its filled states, over all its element's atoms, and its marks are the means around their 10% and 90% points. Its count includes its share of the bonds, so a formally empty shell has one too.", "Energies are from the Fermi level, and states are counted down to −12 eV, or −17 for Pa 6d, Hf 5d and Se 4p. A shell may have gaps between its marks, so its centre is a mean and needn't be a level. Weight in a distant band can pull a mark far out, and the centre too.", "In reality the 5f states of Pa are much changed by spin–orbit coupling and by correlation, which are left out, so their figures are only a rough guide.", "Densities of states are of both spins, and are converged to about 5%, except beside narrow peaks and in dips. Those at the Fermi level are averaged over about 0.1 eV, so beside a steep edge they take in its tail.", "The rest of the states lies in shells that aren't named, such as most elements' outer s, or in no orbital, as between the atoms. Most metals' empty p shells aren't projected on, so their neighbours' counts and shares take in part of that weight.", "The d shell of Pa is wide enough to take in part of the neighbours' states, so its weight in the filled states and at the Fermi level can be too high.", "These states are calculated without spin–orbit coupling, which would split Hf 5d and Se 4p.", "The remaining notes are on the crystal's structure and ground state.", "Few compounds of Pa have been made, so a missing competing phase is likelier than usual.", "A partly filled 5f shell has several states in r²SCAN, and a calculation can end in one that is up to 0.1 eV per atom above the lowest, with another gap and another ranking of the magnetic orders.", "r²SCAN puts the filled 5f levels of protactinium too high and the empty ones too low, which can close a gap.", "r²SCAN+rVV10 can give a metal moments that are too large, or that the real one lacks, and can choose the wrong order."], "caution": "The crystal's structure or ground state is in some doubt; see the notes after the results.", "structure": {"cell": {"a": 6.962, "b": 11.768, "c": 7.408, "beta": 107.71}, "sites": [["Na", "4g", 0, 0.1736, 0], ["Pa", "4h", 0, 0.3402, 0.5], ["Hf", "2c", 0, 0, 0.5], ["Se", "4i", 0.2301, 0, 0.2598], ["Se", "8j", 0.2348, 0.1595, 0.7304]], "relaxed_in": "r²SCAN+rVV10", "starting_structure": "a calculated one from the Alexandria database"}, "values": {"filled_shells": {"Pa 6d": {"electrons_per_atom": 2.6, "centre_eV": null, "lower_mark_eV": null, "upper_mark_eV": -0.9}, "Pa 5f": {"electrons_per_atom": 1.8, "centre_eV": -1.19, "lower_mark_eV": -3.7, "upper_mark_eV": -0.1}, "Hf 5d": {"electrons_per_atom": 2.8, "centre_eV": null, "lower_mark_eV": null, "upper_mark_eV": -0.3}, "Se 4p": {"electrons_per_atom": 4.5, "centre_eV": -3.79, "lower_mark_eV": -5.2, "upper_mark_eV": -2.6}}, "states_at_the_fermi_level_per_eV_per_atom": 0.59, "mean_states_per_eV_per_atom_in_ranges_from_the_fermi_level": {"−1.5 to 0 eV": 0.24, "−0.3 to 0 eV": 0.63, "0 to 0.3 eV": 0.55, "0 to 1.5 eV": 1.39}, "shares_at_the_fermi_level_percent": {"Pa 5f": 69, "Hf 5d": 13, "Pa 6d": 11, "Se 4p": 4, "the rest": 3}, "states_at_the_fermi_level_per_eV_per_atom_of_its_element": {"Pa 6d": 0.36, "Pa 5f": 2.26, "Hf 5d": 0.84, "Se 4p": 0.044}}, "ground_state": {"method": "r²SCAN+rVV10", "program": "our DFT code", "energy_above_hull_meV_per_atom": 72, "magnetic_order": "antiferromagnetic", "kind_of_order_is_decided_in_this_method": false}, "notes_on_the_results": {"notes": ["Part of Pa 6d lies far down, among the s bands, which pull its lower mark down to −13.3 eV, and can pull its centre too, which comes out at −4.78 eV, so neither is given as a value.", "Part of Hf 5d lies far down, among the s bands, which pull its lower mark down to −9.7 eV, and can pull its centre too, which comes out at −3.63 eV, so neither is given as a value.", "Within 1.5 eV of the Fermi level the density of states, per eV and atom and averaged over about 0.1 eV, is highest (3.24) at +1.35 eV. Unaveraged, it is under 0.002, as in a gap or a very light band, from about −2.17 to −0.62 eV.", "The remaining notes are on the crystal's structure and ground state.", "The ground state's moments on protactinium are the spins alone, without the orbital moments that spin–orbit coupling brings. The real moments on protactinium, and their order, may be quite different, or they may vanish.", "The magnetic order is undecided, since the lowest states are too close to rank with confidence."]}, "run_times": {"this_property": ["Our DFT code, r²SCAN+rVV10 single point with density of states (22 atoms, 108 k-points, 605-point k-mesh for the density of states, spin-polarised): 9.3 min on 16 vCPUs (Intel Xeon)."]}}